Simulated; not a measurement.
{"formula": "MgCd3Se4", "space_group": "P-43m", "property": "band gap under pressure", "method": {"name": "r²SCAN+rVV10, from cells of slightly less and more volume with the shape and atoms relaxed, at 0 K", "program": "dft", "known_error": "In our tests of r²SCAN on nine mostly stiff crystals without moments, the gap's dE/d ln V was on average 1.0 eV from the measured one and its dE/dP 7 meV per GPa, though a soft crystal's error per GPa can be many times that."}, "notes": ["The remaining notes are on the crystal's structure and ground state.", "The gap in r²SCAN+rVV10 is typically 20 to 30% too narrow, by our tests."], "values": {"gap_slope_with_pressure_meV_per_GPa": 53.8, "gap_slope_with_log_volume_eV": -2.86, "least_direct_gap_slope_with_log_volume_eV": -2.86, "hydrostatic_bulk_modulus_GPa": 53.1}, "structure": {"cell": {"a": 6.057}, "sites": [["Mg", "1a", 0, 0, 0], ["Cd", "3c", 0, 0.5, 0.5], ["Se", "4e", 0.2446, 0.2446, 0.2446]], "relaxed_in": "r²SCAN+rVV10", "starting_structure": "a calculated one from the Open Quantum Materials Database"}, "ground_state": {"method": "r²SCAN+rVV10", "program": "dft", "energy_above_hull_meV_per_atom": 8, "band_gap_eV": 1.56, "magnetic_order": "none"}, "notes_on_the_results": {"notes": ["With 2% less and more volume (steps of 0.02 in ln V), and the shape and atoms relaxed, the pressure changes by +1.11 and −1.02 GPa, which is a bulk modulus of 53.1 GPa.", "The r²SCAN+rVV10 gap changes by +58 meV when squeezed and by −57 meV when stretched, so dE/d ln V is −2.86 eV and dE/dP is 53.8 meV per GPa.", "The gap stays direct, so the least direct gap has nearly the same slope."]}, "run_times": {"this_property": ["r²SCAN+rVV10 relaxation in a fixed cell, 3 runs (8 atoms, 256 k-points): from 15 s to 24 s (both of those: 3 steps) on 16 vCPUs, summing to 57 s.", "r²SCAN+rVV10 single point with band energies, 3 runs (8 atoms, 54 k-points, bands at 26 k-points): 10 s each on 4 vCPUs (AMD EPYC), summing to 30 s.", "Together these used 17 vCPU-minutes."]}}